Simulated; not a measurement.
{"formula": "Sc4TiSb5", "space_group": "I4/mmm", "property": "orbital make-up of the electronic states", "method": {"name": "r²SCAN, with Löwdin's projections of the states", "program": "our DFT code", "known_error": "In our tests on 61 crystals, our DFT code and VASP agreed within 0.05 eV on a centre and 1 point on a share nine times in ten, but another choice of orbitals often changes a share by 10 to 60% of itself, and typically moves a centre by 0.1 eV, or by 0.3 for an early metal's d and 0.7 for a metal's p."}, "notes": ["Our DFT code projects the states on free atoms' orbitals, made orthogonal by Löwdin's method, and our own script averages over energy, so counts and shares are approximate.", "A shell's centre is the mean energy of the middle 80% of its filled states, over all its element's atoms, and its marks are the means around their 10% and 90% points. Its count includes its share of the bonds, so a formally empty shell has one too.", "Energies are from the Fermi level, and states are counted down to −17 eV. A shell may have gaps between its marks, so its centre is a mean and needn't be a level. Weight in a distant band can pull a mark far out, and the centre too.", "Densities of states are of both spins, and are converged to about 5%, except beside narrow peaks and in dips. Those at the Fermi level are averaged over about 0.1 eV, so beside a steep edge they take in its tail.", "The rest of the states lies in shells that aren't named, such as most elements' outer s, or in no orbital, as between the atoms. Most metals' empty p shells aren't projected on, so their neighbours' counts and shares take in part of that weight.", "The d shell of Sc is wide enough to take in part of the neighbours' states, so its weight in the filled states and at the Fermi level can be too high.", "These states are calculated without spin–orbit coupling, which would split Sb 5p.", "The remaining notes are on the crystal's structure and ground state.", "r²SCAN can give a metal moments that are too large, or that the real one lacks, and can choose the wrong order."], "values": {"filled_shells": {"Sc 3d": {"electrons_per_atom": 1.8, "centre_eV": -2.35, "lower_mark_eV": null, "upper_mark_eV": -0.9}, "Ti 3d": {"electrons_per_atom": 2.8, "centre_eV": -1.96, "lower_mark_eV": -4.7, "upper_mark_eV": -0.2}, "Sb 5s": {"electrons_per_atom": 1.6, "centre_eV": -9.57, "lower_mark_eV": -10.4, "upper_mark_eV": -8.2}, "Sb 5p": {"electrons_per_atom": 4.0, "centre_eV": -2.75, "lower_mark_eV": -4.4, "upper_mark_eV": -1.4}}, "states_at_the_fermi_level_per_eV_per_atom": 0.39, "mean_states_per_eV_per_atom_in_ranges_from_the_fermi_level": {"−1.5 to 0 eV": 0.31, "−0.3 to 0 eV": 0.29, "0 to 0.3 eV": 0.51, "0 to 1.5 eV": 0.85}, "shares_at_the_fermi_level_percent": {"Ti 3d": 52, "Sc 3d": 29, "Sb 5p": 15, "the rest": 4}, "states_at_the_fermi_level_per_eV_per_atom_of_its_element": {"Sc 3d": 0.28, "Ti 3d": 2.02, "Sb 5s": 0.003, "Sb 5p": 0.12}}, "structure": {"cell": {"a": 4.121, "c": 29.087}, "sites": [["Sc", "4e", 0, 0, 0.1986], ["Sc", "4e", 0, 0, 0.4006], ["Ti", "2a", 0, 0, 0], ["Sb", "2b", 0, 0, 0.5], ["Sb", "4e", 0, 0, 0.0969], ["Sb", "4e", 0, 0, 0.3]], "relaxed_in": "r²SCAN", "starting_structure": "a calculated one from the Alexandria database"}, "ground_state": {"method": "r²SCAN", "program": "our DFT code", "energy_above_hull_meV_per_atom": 48, "magnetic_order": "antiferromagnetic"}, "notes_on_the_results": {"notes": ["Part of Sc 3d lies far down, among the s bands, which pull its lower mark down to −6.5 eV, so that isn't given as a value.", "Within 1.5 eV of the Fermi level the density of states, per eV and atom and averaged over about 0.1 eV, is highest (1.55) at the upper end of that range. Within 1.5 eV of the Fermi level it is lowest (0.16) at −0.50 eV."]}, "run_times": {"this_property": ["Our DFT code, r²SCAN single point with density of states (20 atoms, 405 k-points, 2,048-point k-mesh for the density of states, spin-polarised): 11 min on 16 vCPUs (AMD EPYC)."]}}